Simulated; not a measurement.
{"formula": "TlH2SCl", "space_group": "Pmma", "property": "refractive index and optical absorption", "method": {"name": "r²SCAN+rVV10 by independent particles, moved to HSE06's gap, without excitons, local fields, phonons or spin–orbit coupling", "program": "dft", "known_error": "In our tests on 54 crystals with direct gaps over 1.2 eV, it missed the refractive index measured below the gap by 3% on average, while Abbe numbers were about a quarter too high, and absorption near the edge was often only half the measured."}, "notes": ["Local fields would lower the index and the absorption most for light polarised perpendicular to its layers. In our tests on four layered semiconductors, that index less the one within the layers was 0.2 to 0.6 too high, so a large birefringence may be half the real one, and a small one many times too small or of the wrong sign. If p, d or f levels of Tl form a band edge, spin–orbit coupling mixes them, which can shrink the spread between polarisations.", "The onsets share the error of HSE06's gap. In our tests on ten halides of Tl or Pb, HSE06 without spin–orbit coupling missed the measured gap by 0.3 eV on average, either way.", "In our tests on five halides of Tl or Pb, HSE06's gap with the coupling was 0.4 to 1.0 eV narrower than the measured one.", "The remaining notes are on the crystal's structure and ground state.", "Without spin–orbit coupling, the gap in r²SCAN+rVV10 of a halide of Tl or Pb is typically about 10% too narrow.", "With spin–orbit coupling a gap in r²SCAN+rVV10 is usually too narrow, so it needn't be nearer the real one than the gap without."], "caution": "Some of these results are doubtful; see the notes after them.", "values": {"refractive_index_at_long_wavelengths": 1.92, "electronic_permittivity": 3.7, "refractive_index_at_589_nm": 1.99, "refractive_index_at_589_nm_by_polarisation": {"along a": 2.01, "along b": 2.01, "along c": 1.96}, "birefringence_at_long_wavelengths": 0.04, "birefringence_at_589_nm": 0.055, "abbe_number": 18, "onset_of_direct_absorption_at_1_per_μm_eV": 3.71, "onset_above_band_gap_eV": 0.09, "onset_of_direct_absorption_at_10_per_μm_eV": 4.48, "direct_absorption_at_589_nm_per_μm": 0, "efficiency_of_an_ideal_solar_cell_0.5_μm_thick_by_direct_absorption_percent": 0.5}, "structure": {"cell": {"a": 8.838, "b": 4.514, "c": 5.739}, "sites": [["Tl", "2a", 0, 0, 0], ["H", "4k", 0.25, 0.2166, 0.393], ["S", "2e", 0.25, 0, 0.5568], ["Cl", "2f", 0.25, 0.5, 0.0429]], "relaxed_in": "r²SCAN+rVV10", "starting_structure": "a calculated one, made by putting other elements into a structure from the Materials Project or the Crystallography Open Database and relaxing it with the learned potential PET-OMat"}, "ground_state": {"method": "r²SCAN+rVV10", "program": "dft", "energy_above_hull_meV_per_atom": 51, "magnetic_order": "none"}, "notes_on_the_results": {"notes": ["Every transition is moved up by 0.44 eV, which makes the least direct gap 3.62 eV, as in HSE06. That is also its band gap.", "The transition across r²SCAN+rVV10's least direct gap, at Γ, is allowed: its Kane energy 2|p|²/m is 2.94 eV, as a mean over polarisations (8.8 along a, 0.00 along b and 0.00 along c).", "Some polarisation reaches 1 per μm at 3.63 eV, and at 4.08 eV all of them do, a spread of 0.45 eV. By axis, it is first reached at 3.63 eV along a, 3.98 eV along b and 4.08 eV along c.", "Up to 11 eV, the mean ε₂, smoothed by 0.1 eV, has peaks of 5.7 at 6.0 eV, 4.5 at 7.0 eV and 4.5 at 7.6 eV.", "Spin–orbit coupling, which is left out, narrows the least direct gap by 0.39 eV, and may move the onsets by as much.", "The remaining notes are on the crystal's structure and ground state.", "The crystal's relaxation moved far from the starting structure."]}, "run_times": {"this_property": ["HSE06 single point with band energies (10 atoms, 24 k-points, bands at 4 k-points): 13 s on 16 vCPUs (Intel Xeon).", "r²SCAN+rVV10 single point with independent-particle optics (10 atoms, 90 k-points, 71 bands, k·p interpolation between the k-points): 67 s on 4 vCPUs (Intel Xeon).", "r²SCAN+rVV10 single point with independent-particle optics (10 atoms, 90 k-points, 1 k-point for the optics, 20 empty bands): 28 s on 4 vCPUs (Intel Xeon).", "Together these used 9.8 vCPU-minutes."]}}